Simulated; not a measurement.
{"material": "amorphous SiO₂/largely crystalline HfO₂ with an oxide layer of 50% Dy and 50% Gd", "family": "dipole layers between amorphous silica and largely crystalline hafnia", "design": {"dopant": "Dy", "codopant": "Gd", "share": 50}, "added_cations_1e14_per_cm2": {"Dy": 3.63, "Gd": 3.63}, "method": "Learned potentials made this structure. NEP89 quenched the two films, and PET-MAD relaxed them, and then, with every mass set to 25 u, melted the middle of the stack at 5000 K, held it at 3200 K for 4.5 ps, cooled it to 1400 K in 9 ps and then to 100 K, and relaxed it. r²SCAN in VASP at 420 eV (PAW, Γ point, dipole correction) then relaxed it for up to 12 steps, towards 0.12 eV/Å. Atoms tagged 0 stayed where the potentials put them, and those tagged 2 moved as one body. A threshold shift is the vacuum step of a blank, which is the same stack with a layer of HfO₂, less this stack's. The learned potential is poor for open 4f shells, so it melted Y in place of Dy, and only the DFT relaxation tells the two apart. There Dy is trivalent, with its 4f electrons held in the core, so their levels are left out of the gap. The learned potential is poor for open 4f shells, so it melted Y in place of Gd, and only the DFT relaxation tells the two apart. There Gd is trivalent, with its 4f electrons held in the core, so their levels are left out of the gap. Our DFT code has no PAW file of Eu, Gd or Yb with 4f in the core, so VASP calculated these cells. The undoped ones are our DFT code's.", "check_against_measurements": "This method missed its check: for six elements, differences between mean shifts were 0.32 V off, where 0.25 was allowed and predicting no change gives 0.44. That supports a large change's direction, and not its size. The other quantities are unchecked. Measured with Dy alone, in other stacks: about −0.25 V from a 1 nm cap, of which an unknown share reached the interface (Van Elshocht et al., Journal of Vacuum Science and Technology B 27, 209, 2009). Measured with Gd alone, in other stacks: about −0.35 V from a cap of unknown dose, though +0.11 V without the gate's silicon overlayer (Caraveo-Frescas et al., Applied Physics Letters, 2012).", "limits": "There is no silicon channel, gate metal or fixed charge, and the layer was put at the interface by hand. The potentials have no explicit long-range electrostatics. PET-MAD's energies favour large dipoles more than r²SCAN's do, so it probably exaggerates differences between layers. The slab's free faces can set its gap. The melt's height is fixed by an assumed volume for each oxide, which the added thickness mostly repeats.", "note": "This is one small glass. Its step scatters from glass to glass by 0.6 to 1.2 V, depending on the layer, so only the mean of many is a prediction. A state's shares are of its weight inside VASP's PAW spheres, and another division would give other shares.", "caution": "Some of these results are doubtful; see the notes after them.", "zero_of_the_shifts": "The blank only adds HfO₂ to HfO₂, which should shift nothing, yet its vacuum step lies 0.26 ± 0.05 V from that of the stack with no layer, for an unknown cause. So the zero of these shifts is unsure by about that much, and those from the blank were mostly more negative than the measured ones.", "threshold_shift_of_all_cells_V": {"mean": -0.397, "standard_error": 0.07, "cells": 128, "mean_from_the_stack_with_no_layer": -0.133}, "r2SCAN": {"vacuum_step_hafnia_less_silica_eV": -0.148, "slab_gap_eV": 4.251, "highest_filled_state_shares": {"O": 0.91, "Si": 0.0, "Hf": 0.04, "Gd": 0.04, "Dy": 0.01}, "lowest_empty_state_shares": {"O": 0.49, "Si": 0.28, "Hf": 0.03, "Gd": 0.15, "Dy": 0.05}, "threshold_shift_V": -1.247, "largest_force_left_eV_per_angstrom": 0.108, "dopants": {"Dy": {"effective_coordination_number": 5.2, "oxygen_bond_angstrom": 2.26, "share_of_its_oxygens_on_Si": 0.33, "share_of_its_oxygens_on_Hf": 0.67}, "Gd": {"effective_coordination_number": 5.12, "oxygen_bond_angstrom": 2.274, "share_of_its_oxygens_on_Si": 0.44, "share_of_its_oxygens_on_Hf": 0.56}}, "Si_O_Si_bridges": 41, "oxygens_on_one_Si": 14, "O_O_bonds": 0}, "structure_from_the_learned_potentials": {"cell_angstrom": [10.5, 10.5, 29.0], "elements": "O O Si O Si O O O O O Si Si O O O O O O O Si O O Si O O O O O Si O O O O Si O Si O Si O O Si O O O Si O O O Si O Si Si Si Si Si O O O O O O O O O Si Si Si Si O Si O Si O O O Hf O O O O O O O Hf Hf O O O O O Hf Hf O O O O O O Hf Hf O O Hf O Hf O O Hf Hf O Hf Hf O O Hf O Hf O O Hf O O O O O O Hf O Hf O O Hf O O O Hf O Hf Hf O O Hf Hf O Gd O O Gd Dy Gd O Dy O O Dy O O Dy O Gd O O O O", "tags": "11101100100001111100010011001010101110101001101101000000001100000111111121221212111222211121221111211111122112211222122221212222112211121122211211111111111111111111", "positions_angstrom": [[2.361, 3.786, 11.89], [10.2, 4.701, 9.403], [1.329, 0.709, 9.224], [2.556, 7.418, 8.602], [1.725, 2.3, 11.903], [8.01, 2.226, 13.053], [2.048, 0.667, 7.776], [3.734, 3.728, 5.842], [1.353, 9.642, 9.701], [0.396, 8.59, 7.558], [4.088, 7.032, 8.252], [5.14, 9.681, 6.723], [4.251, 5.845, 7.165], [3.032, 0.009, 15.732], [7.324, 9.108, 12.733], [9.898, 5.66, 11.827], [0.257, 7.259, 9.834], [3.52, 6.065, 11.549], [7.866, 5.01, 7.453], [4.957, 4.532, 6.526], [5.914, 10.472, 7.925], [8.315, 10.428, 9.035], [1.022, 4.642, 8.416], [4.654, 8.32, 7.462], [8.466, 1.946, 10.671], [6.387, 9.139, 10.185], [7.579, 8.41, 7.754], [7.849, 2.363, 8.192], [10.169, 5.824, 13.434], [9.134, 9.117, 5.681], [0.723, 4.81, 14.167], [1.551, 3.405, 7.504], [7.01, 4.35, 9.811], [1.189, 8.236, 8.906], [5.119, 3.085, 13.518], [9.748, 6.054, 10.262], [5.644, 0.456, 12.161], [7.139, 3.821, 8.272], [6.253, 5.972, 11.659], [9.204, 5.132, 5.31], [3.221, 4.592, 10.781], [6.347, 9.361, 5.648], [3.873, 10.435, 6.05], [2.299, 4.891, 9.439], [6.046, 9.394, 11.776], [7.524, 7.031, 5.567], [2.259, 1.388, 13.127], [1.982, 1.572, 10.432], [2.306, 0.413, 6.192], [4.551, 3.767, 10.538], [7.704, 5.474, 5.904], [7.001, 9.549, 8.748], [0.225, 5.644, 5.698], [2.143, 3.384, 5.962], [7.676, 8.526, 6.128], [5.615, 3.677, 7.743], [6.231, 4.824, 5.498], [2.024, 1.841, 5.458], [5.348, 6.595, 9.314], [10.377, 1.406, 8.93], [0.423, 7.21, 5.242], [0.58, 5.734, 7.291], [1.295, 9.807, 5.526], [1.266, 4.502, 5.133], [0.193, 8.676, 5.966], [4.905, 6.63, 12.294], [6.674, 5.962, 10.097], [8.792, 1.439, 9.158], [8.197, 6.552, 9.962], [9.297, 1.878, 12.106], [8.795, 5.796, 14.291], [2.546, 9.038, 16.392], [9.062, 6.865, 22.032], [1.979, 3.173, 17.852], [7.313, 9.618, 23.806], [5.565, 8.329, 23.426], [3.767, 0.15, 20.169], [2.067, 4.346, 21.843], [7.649, 6.832, 16.442], [3.816, 1.935, 23.865], [9.713, 3.537, 16.996], [5.851, 8.184, 18.97], [5.732, 5.303, 17.96], [9.069, 3.087, 23.43], [0.314, 0.501, 22.332], [5.57, 4.337, 21.846], [0.318, 1.936, 23.859], [0.082, 3.035, 19.588], [0.292, 0.317, 20.255], [7.218, 5.606, 20.229], [9.063, 8.33, 23.425], [9.185, 9.792, 19.585], [3.81, 9.62, 23.8], [7.314, 7.178, 23.853], [3.94, 3.044, 19.431], [5.599, 0.634, 18.117], [3.786, 5.462, 20.218], [7.231, 3.106, 19.191], [7.314, 5.746, 22.326], [8.877, 4.076, 19.776], [1.658, 0.598, 18.199], [0.249, 5.536, 20.214], [5.607, 9.935, 19.668], [1.731, 5.587, 18.119], [1.987, 9.734, 19.61], [3.812, 7.18, 23.852], [3.814, 4.375, 23.798], [2.179, 4.294, 19.614], [0.183, 1.898, 17.895], [0.31, 9.621, 23.797], [3.813, 5.749, 22.326], [7.875, 0.194, 13.796], [9.047, 0.678, 18.055], [7.318, 1.933, 23.867], [3.815, 0.501, 22.338], [0.316, 4.376, 23.794], [7.073, 6.784, 18.396], [5.568, 9.588, 21.848], [2.065, 6.868, 22.028], [5.569, 3.084, 23.433], [2.067, 1.616, 22.044], [8.835, 5.492, 18.34], [5.564, 6.862, 22.036], [0.354, 7.297, 13.711], [2.062, 9.592, 21.842], [9.067, 4.341, 21.843], [2.067, 3.087, 23.428], [5.568, 1.612, 22.051], [1.236, 4.328, 16.31], [9.757, 0.463, 12.73], [9.065, 1.616, 22.046], [7.316, 0.499, 22.339], [0.545, 8.362, 19.526], [7.147, 3.734, 15.942], [8.78, 8.099, 18.556], [2.063, 8.332, 23.422], [7.415, 0.083, 20.227], [5.473, 4.31, 19.662], [0.314, 5.751, 22.321], [7.319, 4.374, 23.801], [9.058, 9.591, 21.846], [8.575, 5.033, 16.188], [0.076, 6.678, 18.573], [0.315, 7.18, 23.848], [0.835, 0.43, 14.677], [0.139, 2.728, 11.987], [0.874, 2.141, 15.866], [3.595, 1.544, 17.787], [2.508, 6.381, 14.124], [4.468, 1.186, 14.376], [2.948, 8.93, 17.974], [9.567, 7.968, 15.46], [4.744, 6.152, 13.804], [3.089, 7.855, 15.468], [5.137, 4.42, 15.328], [2.974, 4.822, 15.556], [10.484, 6.17, 16.472], [7.047, 1.798, 17.045], [6.522, 0.668, 15.134], [6.064, 2.755, 11.702], [4.704, 2.44, 16.184], [4.897, 8.261, 12.11], [9.171, 10.066, 15.094], [0.902, 9.105, 16.134]]}, "structure_after_r2SCAN": {"cell_angstrom": [10.5, 10.5, 29.0], "elements": "O O Si O Si O O O O O Si Si O O O O O O O Si O O Si O O O O O Si O O O O Si O Si O Si O O Si O O O Si O O O Si O Si Si Si Si Si O O O O O O O O O Si Si Si Si O Si O Si O O O Hf O O O O O O O Hf Hf O O O O O Hf Hf O O O O O O Hf Hf O O Hf O Hf O O Hf Hf O Hf Hf O O Hf O Hf O O Hf O O O O O O Hf O Hf O O Hf O O O Hf O Hf Hf O O Hf Hf O Gd O O Gd Dy Gd O Dy O O Dy O O Dy O Gd O O O O", "tags": "11101100100001111100010011001010101110101001101101000000001100000111111121221212111222211121221111211111122112211222122221212222112211121122211211111111111111111111", "positions_angstrom": [[2.237, 3.829, 11.871], [10.142, 4.682, 9.319], [1.305, 0.713, 9.21], [2.556, 7.418, 8.602], [1.607, 2.332, 11.848], [7.905, 2.311, 13.057], [2.048, 0.667, 7.776], [3.734, 3.728, 5.842], [1.348, 9.647, 9.7], [0.396, 8.59, 7.558], [4.088, 7.032, 8.252], [5.14, 9.681, 6.723], [4.251, 5.845, 7.165], [2.601, -0.094, 15.6], [7.221, 9.037, 12.801], [9.73, 5.567, 11.672], [0.217, 7.246, 9.79], [3.405, 6.115, 11.474], [7.866, 5.01, 7.453], [4.957, 4.532, 6.526], [5.914, 10.472, 7.925], [8.301, 10.428, 9.06], [1.022, 4.642, 8.416], [4.654, 8.32, 7.462], [8.36, 1.986, 10.644], [6.384, 9.101, 10.177], [7.579, 8.41, 7.754], [7.849, 2.363, 8.192], [9.832, 5.786, 13.27], [9.134, 9.117, 5.681], [0.334, 4.771, 14.043], [1.551, 3.405, 7.504], [6.967, 4.361, 9.809], [1.189, 8.236, 8.906], [4.843, 3.059, 13.455], [9.664, 6.049, 10.144], [5.665, 0.426, 12.095], [7.139, 3.821, 8.272], [6.138, 5.986, 11.662], [9.204, 5.132, 5.31], [3.135, 4.622, 10.777], [6.347, 9.361, 5.648], [3.873, 10.435, 6.05], [2.245, 4.924, 9.436], [6.008, 9.34, 11.761], [7.524, 7.031, 5.567], [2.089, 1.357, 13.03], [1.942, 1.631, 10.38], [2.306, 0.413, 6.192], [4.459, 3.812, 10.499], [7.704, 5.474, 5.904], [7.001, 9.549, 8.748], [0.225, 5.644, 5.698], [2.143, 3.384, 5.962], [7.676, 8.526, 6.128], [5.615, 3.677, 7.743], [6.231, 4.824, 5.498], [2.024, 1.841, 5.458], [5.314, 6.604, 9.311], [10.346, 1.389, 8.923], [0.423, 7.21, 5.242], [0.58, 5.734, 7.291], [1.295, 9.807, 5.526], [1.266, 4.502, 5.133], [0.193, 8.676, 5.966], [4.765, 6.639, 12.29], [6.61, 5.963, 10.11], [8.764, 1.442, 9.17], [8.114, 6.578, 9.887], [9.154, 1.9, 12.085], [8.384, 5.764, 13.988], [2.105, 8.926, 16.238], [8.288, 6.801, 21.748], [1.273, 3.109, 17.722], [6.538, 9.554, 23.522], [4.79, 8.265, 23.142], [3.014, 0.121, 19.907], [1.292, 4.281, 21.559], [7.025, 6.725, 16.106], [3.042, 1.871, 23.581], [9.262, 3.534, 16.587], [5.198, 8.054, 18.685], [5.026, 5.222, 17.644], [8.294, 3.022, 23.146], [-0.461, 0.437, 22.048], [4.796, 4.273, 21.562], [-0.456, 1.871, 23.575], [-0.774, 2.937, 19.266], [-0.475, 0.224, 19.995], [6.484, 5.57, 19.929], [8.288, 8.266, 23.141], [8.42, 9.733, 19.316], [3.035, 9.555, 23.516], [6.539, 7.113, 23.569], [3.249, 3.03, 19.218], [4.89, 0.474, 17.874], [3.052, 5.448, 19.946], [6.466, 3.059, 18.988], [6.54, 5.682, 22.042], [8.123, 4.034, 19.536], [0.894, 0.491, 17.911], [-0.518, 5.455, 19.946], [4.825, 9.775, 19.398], [1.048, 5.537, 17.906], [1.239, 9.68, 19.365], [3.037, 7.115, 23.568], [3.04, 4.31, 23.514], [1.489, 4.268, 19.397], [-0.499, 1.863, 17.592], [-0.465, 9.556, 23.513], [3.038, 5.684, 22.042], [7.589, 0.275, 13.741], [8.341, 0.662, 17.819], [6.544, 1.869, 23.583], [3.04, 0.437, 22.054], [-0.459, 4.312, 23.51], [6.412, 6.696, 18.042], [4.794, 9.524, 21.564], [1.29, 6.804, 21.744], [4.794, 3.019, 23.149], [1.292, 1.551, 21.76], [8.142, 5.364, 18.016], [4.789, 6.798, 21.752], [0.009, 7.258, 13.545], [1.287, 9.527, 21.558], [8.292, 4.276, 21.559], [1.293, 3.023, 23.144], [4.793, 1.548, 21.767], [0.716, 4.301, 16.127], [9.506, 0.428, 12.619], [8.29, 1.552, 21.762], [6.541, 0.434, 22.055], [-0.149, 8.292, 19.195], [6.657, 3.644, 15.84], [8.069, 7.998, 18.318], [1.289, 8.267, 23.138], [6.633, -0.034, 19.937], [4.749, 4.302, 19.401], [-0.461, 5.686, 22.037], [6.544, 4.31, 23.517], [8.284, 9.527, 21.562], [8.049, 4.983, 15.868], [-0.651, 6.604, 18.31], [-0.46, 7.116, 23.564], [0.526, 0.335, 14.512], [0.019, 2.704, 11.927], [0.481, 2.094, 15.652], [2.895, 1.455, 17.594], [2.184, 6.322, 13.98], [4.127, 1.139, 14.282], [2.416, 8.916, 17.845], [9.082, 7.945, 15.14], [4.477, 6.128, 13.767], [2.748, 7.763, 15.352], [4.672, 4.423, 15.352], [2.502, 4.798, 15.442], [9.865, 6.177, 16.25], [6.398, 1.723, 16.992], [6.18, 0.641, 15.029], [5.943, 2.803, 11.724], [4.198, 2.391, 16.078], [4.803, 8.267, 12.079], [8.842, 10.117, 15.027], [0.487, 8.934, 15.885]]}, "notes_on_the_results": {"known_limit": "Where our DFT code holds a lanthanide's 4f shell in the core, it uses pslibrary's PAW files with an added f projector. That projector was set by agreement with VASP, so a repeat in VASP isn't wholly independent. "}, "run_times": ["melt and quench of 2 cells with the learned potential PET-MAD, 64 runs (164 atoms): 2,118 to 5,476 s each on 4 vCPUs (AMD EPYC, Intel Xeon).", "r²SCAN relaxation in VASP, 128 runs (164 atoms): 1,031 to 5,583 s each on 16 vCPUs (AMD EPYC, Intel Xeon).", "HSE06 single point in VASP, 4 runs (164 atoms): 1,487 to 2,239 s each on 16 vCPUs (AMD EPYC)."]}